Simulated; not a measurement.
{"formula": "V2O5", "space_group": "Pnma", "property": "refractive index and optical absorption", "method": {"name": "r²SCAN+rVV10 by independent particles, moved to HSE06's gap, without excitons, local fields, phonons or spin–orbit coupling", "program": "dft", "known_error": "In our tests on 54 crystals with direct gaps over 1.2 eV, it missed the refractive index measured below the gap by 3% on average, while Abbe numbers were about a quarter too high, and absorption near the edge was often only half the measured."}, "notes": ["Local fields would lower the index and the absorption most for light polarised perpendicular to its layers. In our tests on four layered semiconductors, that index less the one within the layers was 0.2 to 0.6 too high, so a large birefringence may be half the real one, and a small one many times too small or of the wrong sign.", "The onsets share the error of HSE06's gap. In our tests on 35 oxides of early transition metals to which it gave over 4 eV, HSE06's gap was always wider than the measured one, mostly an edge of absorption, by 1.0 eV on average.", "Coordinates of k are in the reciprocal axes of the conventional cell.", "The remaining notes are on the crystal's structure and ground state.", "A crystal with this formula and space group has been made, but this one began from another, predicted structure, and needn't have the same arrangement of atoms.", "In our tests on thirteen oxides of pentavalent V, the gap in r²SCAN was from 13% narrower than the measured one to 30% wider, and more often wider."], "caution": "The crystal's structure or ground state is in some doubt; see the notes after the results.", "values": {"refractive_index_at_long_wavelengths": 2.06, "electronic_permittivity": 4.26, "refractive_index_at_589_nm": 2.14, "refractive_index_at_589_nm_by_polarisation": {"along a": 2.16, "along b": 2.13, "along c": 2.13}, "birefringence_at_long_wavelengths": 0.043, "birefringence_at_589_nm": 0.032, "abbe_number": 19, "onset_of_direct_absorption_at_1_per_μm_eV": 4.36, "onset_above_band_gap_eV": 0.29, "onset_of_direct_absorption_at_10_per_μm_eV": 4.49, "direct_absorption_at_589_nm_per_μm": 0, "efficiency_of_an_ideal_solar_cell_0.5_μm_thick_by_direct_absorption_percent": 0.0}, "measured": ["Measured on V2O5 (Pmmn): electronic permittivity 4.", "Measured on V2O5 (Pmmn): refractive index 2.42."], "structure": {"cell": {"a": 9.038, "b": 5.846, "c": 7.62}, "sites": [["V", "4c", 0.079, 0.25, 0.1822], ["V", "4c", 0.3211, 0.25, 0.8452], ["O", "4c", 0.192, 0.25, 0.7076], ["O", "4c", 0.2435, 0.25, 1.0592], ["O", "4c", 0.4378, 0.25, 0.4423], ["O", "8d", 0.0757, 0.4958, 0.316]], "relaxed_in": "r²SCAN+rVV10", "starting_structure": "a calculated one from the Materials Project"}, "ground_state": {"method": "r²SCAN+rVV10", "program": "dft", "energy_above_hull_meV_per_atom": 55, "magnetic_order": "none"}, "notes_on_the_results": {"notes": ["Every transition is moved up by 1.19 eV, which makes the least direct gap 4.27 eV, as in HSE06. The band gap in HSE06 is 4.06 eV, and without phonons nothing is absorbed between the two.", "The transition across r²SCAN+rVV10's least direct gap, at a point near k = (0, 0.26, 0), is forbidden or nearly so: its Kane energy 2|p|²/m is under 0.01 eV. The first transition at that point whose mean Kane energy is 1 eV or more lies 0.62 eV higher.", "The polarisations' onsets lie close together: their spread, from where one reaches 1 per μm to where all do, is 0.06 eV.", "Up to 11 eV, the mean ε₂, smoothed, has peaks of 7.3 at 5.3 eV, 5.9 at 6.0 eV, 5.7 at 8.8 eV and 5.1 at 9.7 eV.", "The remaining notes are on the crystal's structure and ground state.", "The crystal's relaxation moved far from the starting structure.", "The crystal lies 55 meV per atom above another structure of this formula, one from our own calculations in space group P4/n.", "Another structure of this formula, a measured one (COD 2020756) in space group Pmmn, lies 42 meV per atom below the crystal."]}, "run_times": {"this_property": ["HSE06 single point with band energies (28 atoms, 36 k-points, bands at 7 k-points): 38 s on 16 vCPUs (AMD EPYC).", "r²SCAN+rVV10 single point with independent-particle optics, 2 runs (28 atoms, 54 k-points): 25 s (1 k-point for the optics, 85 empty bands) and 2.7 min (126 empty bands) on 16 vCPUs (AMD EPYC).", "Together these used 61 vCPU-minutes."]}}